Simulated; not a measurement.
{"formula": "Mg3Ni2Ge2", "space_group": "Pbcm", "property": "plasma frequency and Fermi velocity", "method": {"name": "r²SCAN", "program": "The DFT code and BoltzTraP2 26.3.1", "known_error": "In our tests on 28 metals, its plasma frequencies missed the measured ones by 13% in the median and were mostly too high, most of all in the magnets Fe and FeSn, at 1.7 and 2.6 times the measured."}, "notes": ["BoltzTraP2 interpolated the bands from 567 irreducible k-points. The sums over the Fermi surface are at 300 K, without spin–orbit coupling. The plasma frequency is Drude's, unscreened. All electrons are taken to have one mean free path λ, which isn't calculated. Correlations that make electrons heavier are left out."], "values": {"plasma_frequency_eV": 2.77, "rms_fermi_velocity_1e5_m_per_s": 4.09, "resistivity_times_mean_free_path_1e-16_ohm_m2": 28.7, "lowest_plasma_frequency_eV": 2.14, "highest_plasma_frequency_eV": 3.35, "resistivity_times_mean_free_path_along_best_axis_1e-16_ohm_m2": 21.2, "resistivity_times_mean_free_path_along_worst_axis_1e-16_ohm_m2": 43.2}, "structure": {"cell": {"a": 5.149, "b": 7.197, "c": 12.175}, "sites": [["Mg", "4d", 0.1311, 0.2403, 0.25], ["Mg", "8e", 0.3632, 0.6104, 0.6005], ["Ni", "8e", 0.1341, 0.5337, 0.0883], ["Ge", "4c", 0.1421, 0.25, 0], ["Ge", "4d", 0.3615, 0.5904, 0.25]], "relaxed_in": "r²SCAN", "starting_structure": "a calculated one from the Alexandria database"}, "ground_state": {"method": "r²SCAN", "program": "dft", "energy_above_hull_meV_per_atom": 8, "magnetic_order": "none"}, "notes_on_the_results": {"notes": ["The plasma frequency is 3.35 eV along b, 2.68 along a and 2.14 along c, with a root mean square of 2.77. On their own k-mesh, these sums have 0.28 states per eV and atom at the Fermi level.", "The resistivity times λ is 21.2 × 10⁻¹⁶ Ω m² along b, 29.4 along a and 43.2 along c, with a harmonic mean of 28.7."]}, "run_times": {"this_property": ["r²SCAN single point with band energies, 7 runs (28 atoms, 96 k-points): from 39 s (bands at 40 k-points) to 3.1 min (bands at 320 k-points) on 16 vCPUs (Intel Xeon), summing to 13 min.", "BoltzTraP2, band interpolation and Boltzmann transport, 4 runs (28 atoms, 8 bands): from 4 s (40 irreducible k-points) to 5 s (567 irreducible k-points) on 4 vCPUs (Intel Xeon), summing to 18 s.", "Together these used 3.5 vCPU-hours."]}}